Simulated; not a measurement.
{"formula": "La2YS3", "space_group": "I4/mmm", "property": "optical response and colour of a metal", "method": {"name": "r²SCAN", "program": "dft", "known_error": "In our tests on 21 metals, its reflectance near 633 nm missed the measured one by 4 percentage points in the median, but by 19 to 28 in copper, TiN and AuAl₂, and in an earlier test by 38 in VN."}, "notes": ["The spectrum is that of independent particles, without local fields or spin–orbit coupling. The free electrons' damping isn't calculated, but taken as 0.1 eV. The transitions between bands are smeared by 0.1 eV, and their lifetimes, which would smooth peaks and dips, are left out.", "A reflectance is a flat surface's at normal incidence, and the colour is that of its mirror reflection in daylight. They and ε are means over polarisations. The film is free-standing and has that mean ε, and the sunlight is AM1.5G. The sphere is far smaller than the wavelength, and a value for a range is a mean over photon energy.", "r²SCAN misplaces the f levels of La, so the transitions from or to them are unreliable.", "The lowest plasmon is taken as the first energy at which ε₁ rises through zero with an ε₂ under 2, or under 5 if that zero is sharp. The strongest peak of energy loss can lie far higher. Over 8 eV ε₁ often grazes zero, so the plasmon can be many eV wide, and another zero could have counted. Its energy hasn't been tested against measurement."], "caution": "The crystal's structure or ground state is in some doubt; see the notes after the results.", "structure": {"cell": {"a": 4.091, "c": 17.279}, "sites": [["La", "4e", 0, 0, 0.3313], ["Y", "2a", 0, 0, 0], ["S", "2b", 0, 0, 0.5], ["S", "4e", 0, 0, 0.1598]], "relaxed_in": "r²SCAN", "starting_structure": "a calculated one from the Alexandria database"}, "values": {"unscreened_plasma_energy_of_free_electrons_eV": 5.22, "least_unscreened_plasma_energy_over_polarisations_eV": 4.91, "polarisation_of_plasmon_and_onset": "none, as they are those of the mean ε", "lowest_plasmon_eV": 12.13, "interband_onset_eV": null, "reflectance_percent": {"450 nm": 19, "550 nm": 40, "633 nm": 69, "650 nm": 72}, "permittivity_at_633_nm": {"ε1": -4.1, "ε2": 2.2}, "interband_ε2": {"0.5 eV": 33, "0.75 eV": 10, "1 eV": 4.9, "1.25 eV": 3.2, "1.5 eV": 2.4, "2 eV": 1.8, "3 eV": 2.0, "5 eV": 4.3}, "plasmonic_quality_−ε1/ε2_at_633_nm": 1.9, "colour_CIELAB": {"L*": 72, "a*": 17, "b*": 36, "C*": 39}, "sunlight_absorbed_by_an_opaque_piece_percent": 34, "daylight_through_a_10_nm_film_percent": 77, "width_of_hyperbolic_range_eV": 0.0, "absorption_of_a_small_sphere_in_water_um2_per_um3": {"400 to 700 nm": 51, "700 to 1350 nm": 7.0}, "mean_interband_ε2_from_800_to_2500_nm": 7.9}, "ground_state": {"method": "r²SCAN", "program": "dft", "energy_above_hull_meV_per_atom": 30, "magnetic_order": "none"}, "notes_on_the_results": {"notes": ["The free electrons' plasma energy is 5.22 eV (5.4 across c and 4.9 along c). The mean ε₁ first rises through zero at 2.57 eV, but with an ε₂ of 2.5 that is too damped to count as a plasmon. With such a loss a zero counts only if its width is under a fifth of its energy, and this one's width is 1.90 eV. The lowest zero that is sharp, or has little loss, is the plasmon at 12.13 eV.", "Up to 8 eV, the mean ε₂ of the transitions between bands has local peaks of 2.4 at 2.7 eV and 8.0 at 6.0 eV. It is already over 1 at 0.3 eV, the lowest energy that is looked at, so no onset is given. A clear window, in which it stays under 1 just above the plasmon, is looked for only where the plasmon lies under 5 eV.", "Between 0.5 and 5 eV, a small sphere of it in water absorbs with its most prominent peak at 2.04 eV, where its cross-section for each volume is 104 μm² per μm³ and ε is −3.3 + 2.1i. The sphere's plasmon needs ε₁ near −3.5 and a small ε₂.", "From 2.52 eV to 2.68 eV, ε₁ is negative for one polarisation and positive for another. But to count as hyperbolic it has to be larger in size than ε₂ in both, and no such range is 0.05 eV wide. Within that stretch it comes nearest at 2.60 eV, where ε is 0.23 + 2.6i across c and −0.21 + 2.5i along c.", "The remaining notes are on the crystal's structure and ground state.", "Another structure of this formula, one from OQMD in space group P-3m1, lies 27 meV per atom below the crystal."]}, "run_times": {"this_property": ["r²SCAN single point with independent-particle optics (6 atoms, 512 k-points, 97 bands, k·p interpolation between the k-points): 74 s on 4 vCPUs (AMD EPYC)."]}}